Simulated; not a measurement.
{"formula": "Ba2Ta6O15(TeO3)2", "space_group": "C2/m", "property": "band gap under pressure", "method": {"name": "r²SCAN, from cells of slightly less and more volume with the shape and atoms relaxed, at 0 K", "program": "dft", "known_error": "In our tests of r²SCAN on nine mostly stiff crystals without moments, the gap's dE/d ln V was on average 1.0 eV from the measured one and its dE/dP 7 meV per GPa, though a soft crystal's error per GPa can be many times that."}, "notes": ["The slopes leave out spin–orbit coupling, which can change them.", "The remaining notes are on the crystal's structure and ground state.", "In a wide-gap oxide of Ti, V, Nb, Ta, Mo or W, the gap in r²SCAN is typically 0 to 15% below the measured edge of absorption, by our tests."], "caution": "Some of these results are doubtful; see the notes after them.", "values": {"gap_slope_with_pressure_meV_per_GPa": 22.2, "gap_slope_with_log_volume_eV": -3.13, "least_direct_gap_slope_with_log_volume_eV": -3.61, "hydrostatic_bulk_modulus_GPa": 141}, "structure": {"cell": {"a": 16.751, "b": 5.694, "c": 9.613, "beta": 96.77}, "sites": [["Ba", "4i", 0.1372, 0, 0.5283], ["Ta", "4i", 0.0996, 0, 0.9192], ["Ta", "4i", 0.3236, 0, 0.8264], ["Ta", "4i", 0.4793, 0, 0.3355], ["Te", "4i", 0.2748, 0, 0.2481], ["O", "2a", 0, 0, 0], ["O", "4h", 0, 0.2791, 0.5], ["O", "4i", 0.2093, 0, 0.8479], ["O", "4i", 0.358, 0, 0.3975], ["O", "4i", 0.4181, 0, 0.721], ["O", "8j", 0.066, 0.2412, 0.7792], ["O", "8j", 0.1454, 0.2487, 0.0536], ["O", "8j", 0.218, 0.2404, 0.3307]], "relaxed_in": "r²SCAN", "starting_structure": "a measured one from the Crystallography Open Database"}, "ground_state": {"method": "r²SCAN", "program": "dft", "energy_above_hull_meV_per_atom": 0, "band_gap_eV": 3.41, "band_gap_with_spin_orbit_eV": 3.31, "magnetic_order": "none"}, "notes_on_the_results": {"notes": ["With 2% less and more volume (steps of 0.02 in ln V), and the shape and atoms relaxed, the pressure changes by +2.92 and −2.71 GPa, which is a bulk modulus of 141 GPa. Each 1% of volume changes a by 0.17%, b by 0.35% and c by 0.49%, and the angles too.", "The r²SCAN gap changes by +63 meV when squeezed and by −62 meV when stretched, so dE/d ln V is −3.13 eV and dE/dP is 22.2 meV per GPa.", "The least direct gap changes by +72 meV when squeezed and by −72 meV when stretched, so its dE/d ln V is −3.61 eV and its dE/dP is 25.7 meV per GPa.", "Its elastic constants didn't settle whether the structure is mechanically stable, and these results are for it with its symmetry kept."]}, "run_times": {"this_property": ["r²SCAN relaxation in a fixed cell, 7 runs (31 atoms, 96 k-points): from 36 s (4 steps) to 65 s (7 steps) on 16 vCPUs (AMD EPYC), summing to 6.0 min.", "r²SCAN single point with band energies, 3 runs (31 atoms, 24 k-points, bands at 51 k-points): 17 to 20 s each on 16 vCPUs (AMD EPYC), summing to 54 s.", "Together these used 1.8 vCPU-hours."]}}